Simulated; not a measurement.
{"formula": "Sr2Ni5Cu12", "space_group": "R-3m", "property": "relaxed structure and formation energy", "method": {"name": "r²SCAN", "program": "dft", "known_error": "On magnetic metals in our tests, it missed measured formation enthalpies by 0.08 eV per atom and volumes by 2% on average. Its competing phases and elements may have used any of our builds. Put on one zero, their energies agreed within 0.13 meV per atom in nine of ten, but about one magnetic run in fifty ended in another state."}, "notes": ["A learned potential took the relaxation's first steps, and DFT finished it. No distortion of lower symmetry was looked for, except any that an order of spins or orbitals brings, so the crystal may be unstable against one.", "The hull is built from a list of measured and predicted phases of these elements, in the same method. Most of those were relaxed by a learned potential and then loosely by DFT, which in a few left the potential's cell as it was.", "In our tests the cohesive energies of 22 transition metals missed by 0.4 eV per atom on average, and a compound carries its elements' errors in proportion.", "The states at the Fermi level are averaged over about 0.1 eV.", "A label such as Ni1 counts that element's sites, in the structure's order.", "The formation energy is relative to fcc Sr (ferromagnetic in r²SCAN, unlike the real metal; the moments lower that metal by about 8 meV per Sr atom), ferromagnetic fcc Ni and fcc Cu.", "Our list of phases has no other structure of this formula, so none was compared."], "caution": "Some of these results are doubtful; see the notes after them.", "values": {"formation_energy_eV_per_atom": -0.014, "energy_above_hull_meV_per_atom": 28, "cohesive_energy_eV_per_atom": 3.89, "band_gap_eV": 0.0, "states_at_fermi_level_per_eV_per_atom": 0.44, "unenhanced_sommerfeld_coefficient_mJ_per_K2_per_mol_of_atoms": 1.05, "density_g_per_cm3": 7.9, "volume_Å3_per_atom": 13.62, "magnetic_order": "ferromagnetic", "kind_of_order_is_decided_in_this_method": true, "net_moment_μB_per_formula_unit": 1.03, "dimensions_of_bonding": 3, "is_polar": false, "nearest_neighbours_Å": {"Ni–Ni": 2.35, "Ni–Cu": 2.42, "Sr–Ni": 3.04}, "neighbours": {"Sr": "4 Ni (1 at 3.04 and 3 at 3.27 Å) and 15 Cu at 3.06 to 3.29 Å", "Ni1": "4 Ni (1 at 2.35 and 3 at 2.61 Å), 9 Cu (3 at 2.58 and 6 at 2.70 Å) and 1 Sr at 3.04 Å", "Ni2": "8 Cu at 2.42 Å, 2 Ni at 2.61 Å and 2 Sr at 3.27 Å [icosahedron]", "Cu1": "4 Ni (2 at 2.42 and 2 at 2.70 Å), 6 Cu (2 at 2.43, 2 at 2.51 and 2 at 2.67 Å) and 2 Sr at 3.06 Å [distorted icosahedron]", "Cu2": "3 Ni (2 at 2.42 and 1 at 2.58 Å), 6 Cu (2 at 2.51, 2 at 2.55 and 2 at 2.67 Å) and 3 Sr (1 at 3.12, 1 at 3.14 and 1 at 3.29 Å) [distorted icosahedron]"}, "shortest_distances_of_other_pairs_Å": {"Sr–Sr": 3.94}, "lowest_mixture_of_other_formulas": [{"formula": "SrNiCu12", "space_group": "Fm-3c", "share_of_atoms": 0.737, "formation_energy_eV_per_atom": -0.049, "structure_is_by_analogy": true}, {"formula": "Sr2Ni3", "space_group": "P-3m1", "share_of_atoms": 0.132, "formation_energy_eV_per_atom": -0.048, "structure_is_from": "OQMD"}, {"formula": "Ni", "share_of_atoms": 0.132}], "energy_above_that_mixture_meV_per_atom": 28}, "structure": {"cell": {"a": 8.512, "c": 12.374}, "sites": [["Sr", "6c", 0, 0, 0.3408], ["Ni", "6c", 0, 0, 0.095], ["Ni", "9d", 0.5, 0, 0.5], ["Cu", "18f", 0.2851, 0, 0], ["Cu", "18h", 0.161, 0.839, 0.1766]], "relaxed_in": "r²SCAN", "before_relaxation": {"source": "a calculated one from the Alexandria database", "space_group": "R-3m", "cell": {"a": 8.61, "c": 12.516}, "sites": [["Sr", "6c", 0, 0, 0.3401], ["Ni", "6c", 0, 0, 0.0958], ["Ni", "9d", 0.5, 0, 0.5], ["Cu", "18f", 0.2862, 0, 0], ["Cu", "18h", 0.1617, 0.8383, 0.1772]]}}, "notes_on_the_results": {"notes": ["The relaxed crystal is itself among the listed phases, one from Alexandria.", "DFT often gives a metal weak moments that the real one lacks, so this one's may not be real."]}, "run_times": {"relaxation_and_ground_state": ["The learned potential PET-OMat, first guess at the structure, which DFT may not use (19 atoms): 9 s on 4 vCPUs (AMD EPYC).", "r²SCAN single point, 3 runs (19 atoms): from 10 s (112 k-points, light settings) to 48 s (112 k-points, spin-polarised, light settings) on 4 vCPUs (AMD EPYC), summing to 90 s.", "r²SCAN single point, 4 runs (spin-polarised): from 12 s (19 atoms, 128 k-points, light settings) to 2.9 min (38 atoms, 200 k-points) on 16 vCPUs, summing to 4.8 min.", "r²SCAN relaxation (19 atoms, 175 k-points, spin-polarised, 5 steps): 27 s on 16 vCPUs (AMD EPYC).", "r²SCAN single point (19 atoms, 112 k-points, spin-polarised, light settings): 14 min on 4 vCPUs (AMD EPYC 7R32).", "r²SCAN single point, 4 runs (spin-polarised, light settings): from 56 s (38 atoms, 4×4×4 k-mesh) to 9.1 min (76 atoms, 32 k-points) on 16 vCPUs, summing to 14 min.", "r²SCAN single point, 2 runs (38 atoms, spin-polarised, light settings): 41 s (64 k-points) and 43 s (56 k-points) on one H100 GPU.", "r²SCAN single point with band energies (19 atoms, 400 k-points, bands at 110 k-points, spin-polarised): 2.2 min on 4 vCPUs (AMD EPYC 9R45).", "Together these used 6.5 vCPU-hours and 84 s of an H100."]}}